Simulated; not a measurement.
{"formula": "KBiCl4", "space_group": "C2/c", "property": "electric field gradients and quadrupole couplings", "method": {"name": "r²SCAN+rVV10", "program": "dft", "known_error": "In our tests on 74 crystals, 83 quadrupole couplings of various elements lay typically 10% from the measured ones, and within 25% four times in five, though small ones can be far off."}, "notes": ["The gradients are for atoms at rest. Vzz is the tensor's principal value of largest size. A coupling is the size of eQVzz/h, for the isotope's tabulated quadrupole moment Q (Stone, IAEA, INDC(NDS)-0833, 2021, and for Bi arXiv:2503.19488). A site's number counts its element's sites in the structure's order. The gradients are calculated with harder PAW data than usual, which can change the gradients at elements other than Bi by about a tenth.", "Spin–orbit coupling is left out, which can move the gradients at and beside Bi. In our tests it moved some heavy elements' by next to nothing, and Bi's in Bi₂Se₃ by over half.", "The remaining notes are on the crystal's structure and ground state.", "Without spin–orbit coupling, the gap in r²SCAN+rVV10 of a compound of Pb, Bi or Po can be far wider than the real one, as it is in PbTe and Bi₂Te₃.", "With spin–orbit coupling a gap in r²SCAN+rVV10 is usually too narrow, so it needn't be nearer the real one than the gap without."], "caution": "Some of these results are doubtful; see the notes after them.", "structure": {"cell": {"a": 7.554, "b": 17.817, "c": 6.363, "beta": 111.25}, "sites": [["K", "4e", 0, 0.1829, 0.25], ["Bi", "4e", 0, 0.4266, 0.25], ["Cl", "8f", 0.2178, 0.4479, 0.6925], ["Cl", "8f", 0.2375, 0.3243, 0.2229]], "relaxed_in": "r²SCAN+rVV10", "starting_structure": "a calculated one from the Alexandria database"}, "values": {"sites": {"K": {"Vzz_1e21_V_per_m2": 0.95, "asymmetry": 0.91, "isotope": "39K", "quadrupole_coupling_size_MHz": 1.38, "highest_NQR_line_MHz": 0.779}, "Bi": {"Vzz_1e21_V_per_m2": 7.49, "asymmetry": 0.53, "Vzz_axis": "at 68° to its shortest bond (to Cl)", "isotope": "209Bi", "quadrupole_coupling_size_MHz": 76.4, "highest_NQR_line_MHz": 12.4}, "Cl1": {"Vzz_1e21_V_per_m2": -8.84, "asymmetry": 0.39, "isotope": "35Cl", "quadrupole_coupling_size_MHz": 17.5, "highest_NQR_line_MHz": 8.96}, "Cl2": {"Vzz_1e21_V_per_m2": 11.9, "asymmetry": 0.09, "isotope": "35Cl", "quadrupole_coupling_size_MHz": 23.4, "highest_NQR_line_MHz": 11.7}}}, "ground_state": {"method": "r²SCAN+rVV10", "program": "dft", "energy_above_hull_meV_per_atom": 54, "magnetic_order": "none"}, "notes_on_the_results": {"notes": ["By Löwdin's projections, Bi's p orbital along the axis of Vzz holds 0.59 electrons, and the two across it 0.61 each on average. These counts move charge from anions to cations, so they compare only between sites with like neighbours, and to about 0.03 electron. In our tests an imbalance of under 0.2 electron followed the gradient poorly.", "Where the asymmetry is near 1, Vzz's sign and axis say little."]}, "run_times": {"this_property": ["r²SCAN+rVV10 single point with electric field gradients (12 atoms, 108 k-points, 800 eV cutoff): 28 s on 16 vCPUs (Intel Xeon).", "r²SCAN+rVV10 single point (12 atoms, 108 k-points): 20 s on 16 vCPUs (Intel Xeon).", "Together these used 13 vCPU-minutes."]}}